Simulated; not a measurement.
{"formula": "Cu2NiV3(PO4)6", "space_group": "P1", "property": "refractive index and optical absorption", "method": {"name": "r²SCAN+U by independent particles, moved to HSE06's gap, without excitons, local fields, phonons or spin–orbit coupling", "program": "dft", "known_error": "We have no test on magnets, and in our tests on 54 other crystals with direct gaps over 1.2 eV, it missed the refractive index measured below the gap by 3% on average."}, "notes": ["HSE06 can hold up moments and open a false gap in a compound that is really a metal, as many with one d electron or a mixed valence are.", "The onsets share the error of HSE06's gap. In our tests on 44 magnetic insulators of 3d metals, HSE06 missed the measured gap, mostly an edge of absorption, by 0.7 eV on average, and was usually too wide.", "Coordinates of k are in the reciprocal axes of the conventional cell.", "The remaining notes are on the crystal's structure and ground state.", "r²SCAN binds monovalent Cu in oxides too weakly against divalent Cu and the metal, by about 0.1 eV for each Cu atom in our test against measurement. So it makes Cu₂O unstable against CuO and Cu, though the real one is stable.", "r²SCAN+U can choose the wrong magnetic order, or give one to a crystal that really has none.", "With a U, an order of the d orbitals can distort a crystal far more than it really does."], "caution": "Some of these results are doubtful; see the notes after them.", "values": {"refractive_index_at_long_wavelengths": 1.92, "electronic_permittivity": 3.7, "refractive_index_at_589_nm": 2.04, "refractive_index_at_589_nm_by_polarisation": {"at 45° from c": 1.92, "at 58° from a": 2.04, "at 35° from b": 2.16}, "birefringence_at_long_wavelengths": 0.159, "birefringence_at_589_nm": 0.239, "abbe_number": null, "onset_of_direct_absorption_at_1_per_μm_eV": 2.34, "onset_above_band_gap_eV": 0.09, "onset_of_direct_absorption_at_10_per_μm_eV": 3.68, "direct_absorption_at_589_nm_per_μm": 0, "efficiency_of_an_ideal_solar_cell_0.5_μm_thick_by_direct_absorption_percent": 12.4}, "structure": {"cell": {"a": 8.217, "b": 8.256, "c": 8.513, "alpha": 92.46, "beta": 117.81, "gamma": 118.17}, "sites": [["Cu", "1a", 0, 0, 0], ["Cu", "1a", 0.0042, 0.5032, 0.5056], ["Ni", "1a", 0.7255, 0.1405, 0.8647], ["V", "1a", 0.293, 0.8634, 0.1483], ["V", "1a", 0.2954, 0.3609, 0.6519], ["V", "1a", 0.7235, 0.649, 0.364], ["P", "1a", 0.2183, 0.9573, 0.7587], ["P", "1a", 0.2225, 0.4537, 0.9729], ["P", "1a", 0.4922, 0.7497, 0.5405], ["P", "1a", 0.5272, 0.2533, 0.4728], ["P", "1a", 0.7963, 0.5526, 0.0397], ["P", "1a", 0.8034, 0.0487, 0.2599], ["O", "1a", 0.024, 0.7559, 0.5951], ["O", "1a", 0.055, 0.2584, 0.9654], ["O", "1a", 0.182, 0.9541, 0.924], ["O", "1a", 0.1877, 0.4364, 0.7766], ["O", "1a", 0.1948, 0.6218, 0.0105], ["O", "1a", 0.1997, 0.1226, 0.6946], ["O", "1a", 0.3091, 0.5888, 0.5616], ["O", "1a", 0.3399, 0.0883, 0.2797], ["O", "1a", 0.373, 0.809, 0.3799], ["O", "1a", 0.3999, 0.3219, 0.5144], ["O", "1a", 0.4274, 0.9756, 0.8142], ["O", "1a", 0.4522, 0.5104, 0.1238], ["O", "1a", 0.5758, 0.0104, 0.1916], ["O", "1a", 0.5758, 0.5152, 0.8806], ["O", "1a", 0.5912, 0.6588, 0.4813], ["O", "1a", 0.6536, 0.2019, 0.6275], ["O", "1a", 0.6843, 0.9062, 0.7277], ["O", "1a", 0.6936, 0.4117, 0.4344], ["O", "1a", 0.8263, 0.8966, 0.3456], ["O", "1a", 0.8285, 0.3937, 0.0155], ["O", "1a", 0.8331, 0.5914, 0.2374], ["O", "1a", 0.8406, 0.0452, 0.1009], ["O", "1a", 0.9763, 0.7544, 0.0547], ["O", "1a", 0.9782, 0.2503, 0.4223]], "relaxed_in": "r²SCAN+U (U = 2.4 eV on Ni and 1 eV on V)", "starting_structure": "a calculated one from the Materials Project"}, "ground_state": {"method": "r²SCAN+U", "program": "dft", "energy_above_hull_meV_per_atom": 52, "magnetic_order": "ferrimagnetic", "kind_of_order_is_decided_in_this_method": false}, "notes_on_the_results": {"notes": ["Every transition is moved up by 2.12 eV, which makes the least direct gap 2.33 eV, as in HSE06. The band gap in HSE06 is 2.26 eV, and without a phonon or the flip of a spin nothing is absorbed between the two.", "The transition across r²SCAN+U's least direct gap, at the zone-boundary point k = (−0.5, 0.5, 0.5), is forbidden or nearly so: its Kane energy 2|p|²/m is under 0.01 eV. No transition at that point up to 3.0 eV higher has a mean Kane energy of 1 eV.", "The polarisations' onsets lie close together: their spread, from where one reaches 1 per μm to where all do, is 0.07 eV.", "Up to 9 eV, the mean ε₂, smoothed by 0.1 eV, has peaks of 0.65 at 2.8 eV, 2.3 at 4.6 eV and 2.5 at 5.6 eV.", "The mean index rises by 0.0107 from 656 to 486 nm, for an Abbe number of 96.9, which doesn't count, since the crystal absorbs at or near those wavelengths.", "Sunlight (AM1.5G) offers 9.6 mA/cm² above the band gap of 2.26 eV, of which a film 500 nm thick on a mirror, with no reflection at its front, absorbs 6.9 by direct transitions. With only the radiative loss of a perfect absorber with that gap, a film's efficiency would be 12.4%. That is as uncertain as the absorption near the edge.", "The shift exceeds the gap that it corrects, so the strength of the absorption near the edge is uncertain. Where that absorption is strong, the index is uncertain too, even at long wavelengths. In a magnet one shift for all transitions is crude, and those within an ion's own shell, which colour many such crystals, are missing.", "The remaining notes are on the crystal's structure and ground state.", "The crystal's relaxation began in space group R3 with 36 atoms in the primitive cell, and didn't keep that symmetry.", "The magnetic order is undecided, since the lowest states are too close to rank with confidence.", "The crystal has moments on Cu, which has no U, and in our tests on such compounds so narrow a gap in r²SCAN+U was typically a seventh of HSE06's."]}, "run_times": {"this_property": ["HSE06 single point with band energies (36 atoms, 3×3×3 k-mesh, bands at 7 k-points, spin-polarised): 3.3 min on 32 vCPUs (Intel Xeon).", "r²SCAN+U single point with independent-particle optics (36 atoms, 120 k-points, 60-point k-mesh for the optics, 253 bands, k·p interpolation between the k-points, spin-polarised): 4.8 min on 16 vCPUs (AMD EPYC).", "r²SCAN+U single point with independent-particle optics (36 atoms, 120 k-points, 1 k-point for the optics, 61 empty bands, spin-polarised): 5.1 min on 16 vCPUs (AMD EPYC).", "Together these used 4.4 vCPU-hours."]}}